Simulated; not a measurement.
{"formula": "Na2MnTi2Se6", "space_group": "C2/m", "property": "effective masses", "method": {"name": "r²SCAN without spin–orbit coupling or phonons, as the bare bands' conductivity masses, averaged over each edge's carriers at 300 K", "program": "The DFT code and BoltzTraP2 26.3.1", "known_error": "We have no test on magnets, whose masses depend strongly on the functional."}, "notes": ["A carrier's mass is the harmonic mean over directions.", "The distance to the next band is the least at one k-point, among the states within 0.1 eV of the edge.", "A density-of-states mass is that of one band with both spins which would hold as many carriers.", "The moments are held in their order, which a real crystal may have lost at 300 K. Another order, even of nearly the same energy, can halve or double a heavy mass.", "Coordinates of k are in the reciprocal axes of the conventional cell.", "The remaining notes are on the crystal's structure and ground state.", "r²SCAN can choose the wrong magnetic order, or give one to a crystal that really has none."], "caution": "Some of these results are doubtful; see the notes after them.", "structure": {"cell": {"a": 6.444, "b": 11.285, "c": 7.296, "beta": 106.88}, "sites": [["Na", "4g", 0, 0.162, 0], ["Mn", "2c", 0, 0, 0.5], ["Ti", "4h", 0, 0.3324, 0.5], ["Se", "4i", 0.2768, 0, 0.2916], ["Se", "8j", 0.241, 0.1726, 0.7096]], "relaxed_in": "r²SCAN", "starting_structure": "a calculated one from the Alexandria database"}, "values": {"electron_mass_mₑ": 1.5, "electron_masses_by_direction_mₑ": {"along b": 0.98, "at 4° from a": 1.2, "at 4° from the normal to the ab plane": 6.8}, "electron_density_of_states_mass_mₑ": 3.8, "effective_density_of_conduction_states_at_300_K_per_cm3": 1.9e+20, "conduction_bottom_at": "near k = (0.29, 1, −0.27)", "distance_to_the_next_conduction_band_of_its_spin_eV": 0.0, "distance_to_the_conduction_bottom_of_the_other_spin_eV": 0.03, "hole_mass_mₑ": 0.55, "hole_masses_by_direction_mₑ": {"along b": 0.27, "along a": 0.59, "normal to the ab plane": 20}, "hole_density_of_states_mass_mₑ": 1.5, "effective_density_of_valence_states_at_300_K_per_cm3": 4.6e+19, "valence_top_at": "zone-boundary point k = (0.5, 0.5, 0)", "distance_to_the_next_valence_band_of_its_spin_eV": 0.35, "distance_to_the_valence_top_of_the_other_spin_eV": 0.36}, "ground_state": {"method": "r²SCAN", "program": "dft", "energy_above_hull_meV_per_atom": 1, "magnetic_order": "ferromagnetic"}, "notes_on_the_results": {"notes": ["HSE06 puts the conduction bottom at zone-boundary point k = (0, 1, 0), so the electrons' masses may differ from these.", "The gap of these bands, 0.30 eV, is well under HSE06's, 0.94, but HSE06 can overstate the gaps of such compounds, so either may be the nearer.", "The real crystal may be a metal, without these band edges.", "The remaining notes are on the crystal's structure and ground state.", "Without a U, the gap in r²SCAN of a compound with moments on an open d shell can be several times too narrow."]}, "run_times": {"this_property": ["r²SCAN single point with band energies, 5 runs (11 atoms, 180 k-points, spin-polarised): from 9 s (bands at 72 k-points) to 44 s (bands at 320 k-points) on 16 vCPUs, summing to 2.2 min.", "BoltzTraP2, band interpolation and Boltzmann transport (11 atoms, 13 bands, 584 irreducible k-points): 7 s on 4 vCPUs (AMD EPYC).", "Together these used 36 vCPU-minutes."]}}